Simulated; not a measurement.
{"material": "amorphous Sn₆₆Ga₃₄ oxide", "nominal_atomic_percent": {"Ga": 12.01, "O": 64.66, "Sn": 23.32}, "how_its_cells_were_made": "The learned potential PET-MAD-S 1.6 cooled 6 melts of about 100 atoms (starting temperature 3300 to 3900 K) at 73 to 86 K/ps, with its pressure corrected to DFT's, to 45% of their starting temperature, and then to 300 K in a few ps. VASP, in r²SCAN+rVV10 without spin, then relaxed each glass's atoms and volume at 0 K. Springs kept the hot anions from pairing. So fast a quench leaves more disorder than a real glass has, and the composition may really crystallise or unmix.", "cells": 6, "density": {"method": "The volume that VASP's r²SCAN+rVV10 gave after the learned potential's quench.", "known_error": "It was 4% from the measured density (root mean square) in 45 oxide glasses and dense films.", "g_per_cm3": 6.14}, "thermal_conductivity": {"method": "Calculated by the harmonic theory of Allen and Feldman, in r²SCAN+rVV10 without spin, by our plane-wave PAW DFT code. That relaxed each cell's atoms again at its volume, to 0.003 eV/Å, and found its force constants by perturbation theory, at 500 eV and Γ. They were interpolated to 4×4×4 wavevectors, with the long-ranged forces of the Born charges. A mode's diffusivity sums its couplings to the others by the heat flux, and we gave that sum's delta function a Gaussian's standard deviation of 1.1 meV, which is four spacings of the lower half of the modes. The modes have Bose–Einstein statistics, and the structure is frozen at every temperature. Anharmonicity, the long free paths of sound waves, any electrons' heat and a film's interfaces are left out.", "known_error": "It usually reads low, and it failed its check on films. For about 55 bulk oxide glasses at room temperature, it gave a median 0.8 of the measured value, and 0.65 to 1.1 for eight in ten. About a quarter of those were measured as diffusivities, which we multiplied by our own heat capacities. For 19 oxide and nitride films the median was 0.8 too, but that range was 0.5 to 1.6, and it predicted the changes between one laboratory's films no better than assuming none. In–Zn and In–Ga–Zn oxides read 0.45 to 0.75, and no oxide of Hf or Zr could be checked. Other temperatures are nearly unchecked, and the cold values can be much lower still, as Si₃N₄'s was at 100 K.", "numerical_tests": "In tests on three to fourteen oxide cells each, other k-points, a higher cutoff or HSE06 moved the value at 300 K by under 2%. Twice the atoms moved Al₂O₃'s by 2%, and SiO₂'s by −1 ± 8%. VASP's force constants, with our own sum, agreed within 3% in two cells.", "cautions": ["Some of these results are doubtful; see the notes after them."], "at_300_k_w_per_m_k": 0.806, "its_standard_error_over_the_cells": 0.02, "by_cell_at_300_k_w_per_m_k": {"1": 0.81, "2": 0.818, "3": 0.726, "4": 0.865, "5": 0.779, "6": 0.84}, "thermal_diffusivity_at_300_k_mm2_per_s": 0.327, "by_temperature_w_per_m_k": {"100 K": 0.428, "150 K": 0.576, "200 K": 0.68, "250 K": 0.754, "300 K": 0.806, "400 K": 0.871, "500 K": 0.908, "600 K": 0.929}, "notes_on_the_results": {"cautions": ["In cell 6, some interpolated modes away from Γ are imaginary, and are left out.", "In cell 6, halving or doubling the Gaussian changes the value at 100 K by 12%."]}}, "minimum_thermal_conductivity": {"method": "Cahill and Pohl's formula, for comparison, with the speeds of sound from Voigt's averages of VASP's r²SCAN+rVV10 elastic constants. For those a learned potential proposed how the ions follow a strain.", "known_error": "For about 75 oxides and nitrides, the value at 300 K was a median 1.0 times the measured one, and 0.7 to 1.6 for eight in ten. Such cells' Young's moduli average about a fifth under the measured ones, so the speeds are probably a tenth low.", "longitudinal_and_transverse_speeds_km_per_s": [5.3, 2.77], "at_300_k_w_per_m_k": 0.99, "at_high_temperature_w_per_m_k": 1.1}, "thermodynamics": {"method": "Our harmonic sums over the same r²SCAN+rVV10 modes of our DFT code, at constant volume.", "known_error": "They weren't checked against measurements. They leave out anharmonicity, expansion, the glass transition and the configurational entropy.", "heat_capacity_j_per_g_k": {"100 K": 0.165, "150 K": 0.249, "200 K": 0.315, "250 K": 0.365, "300 K": 0.402, "400 K": 0.45, "500 K": 0.477, "600 K": 0.494}, "vibrational_entropy_at_300_k_j_per_k_and_mole_of_atoms": 19.3, "zero_point_energy_mev_per_atom": 69.8}, "vibrations": {"method": "Our sums over the same harmonic r²SCAN+rVV10 modes and Allen–Feldman diffusivities of our DFT code, with the cells pooled. A participation ratio is 1 where all atoms share a mode's energy equally.", "known_error": "They weren't checked against measurements. In four cells of various glasses, VASP's wavenumbers agreed within about 5 cm⁻¹ (root mean square). So small a cell describes the lowest band poorly, and overstates a localised mode's participation ratio.", "columns": ["per cent of the modes", "their mean diffusivity in mm²/s", "per cent of the conductivity at 300 K", "their mean participation ratio at Γ", "per cent of the infrared intensity at Γ, by the Born charges of every cell"], "by_wavenumber_per_cm": {"0 to 50": [1.1, 1.235, 5.6, 0.17, 0.1], "50 to 100": [6.7, 0.536, 14.5, 0.27, 0.9], "100 to 150": [9.9, 0.428, 16.8, 0.32, 1.7], "150 to 200": [9.6, 0.392, 14.6, 0.38, 3.3], "200 to 250": [9.3, 0.331, 11.5, 0.41, 6.1], "250 to 300": [8.5, 0.276, 8.3, 0.4, 7.5], "300 to 350": [6.8, 0.226, 5.1, 0.35, 8.6], "350 to 400": [5.6, 0.189, 3.3, 0.29, 7.4], "400 to 450": [5.6, 0.216, 3.5, 0.25, 10.9], "450 to 500": [5.9, 0.24, 3.8, 0.25, 11.1], "500 to 550": [5.8, 0.255, 3.7, 0.25, 12.1], "550 to 600": [5.2, 0.239, 2.8, 0.24, 9.7], "600 to 650": [5.1, 0.249, 2.6, 0.23, 7.6], "650 to 700": [4.7, 0.219, 1.9, 0.2, 5.8], "700 to 750": [4.6, 0.165, 1.2, 0.16, 3.4], "750 to 800": [3.3, 0.105, 0.5, 0.1, 2.5], "800 to 850": [1.9, 0.036, 0.1, 0.05, 1.1], "850 to 900": [0.3, 0.013, 0.0, 0.03, 0.2]}}, "dielectric_response": {"method": "Perturbation theory in r²SCAN+rVV10 by our DFT code, on a shifted 2×2×2 mesh, with the ions' part from the harmonic modes at Γ. One soft mode can dominate that part in a cell, so these are medians over every cell.", "known_error": "These weren't themselves checked against measurements. In 356 oxide cells both constants were a median 2% above those of a method in VASP, whose static constant erred by about 25% against measured oxides. That one was 1.6 to 1.8 times too high for five of nine films with much La or Zr, and only 0.4 to 0.6 of the four highest measured constants, those of Nb₂O₅, SrTa₂O₆, LaLuO₃ and a bismuth borate.", "electronic_dielectric_constant": 4.09, "static_dielectric_constant": 13.5, "mean_born_charges_e": {"Ga": 3.09, "O": -2.04, "Sn": 4.07}}, "run_times": ["r²SCAN+rVV10 relaxation, perturbation theory with a field and Allen–Feldman sums in our DFT code, 6 runs (99 to 102 atoms): 610 to 733 s each on 16 vCPUs (AMD EPYC)."]}